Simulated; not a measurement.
{"formula": "CsPtUO6", "space_group": "Imma", "property": "plasma frequency and Fermi velocity", "method": {"name": "r²SCAN", "program": "The DFT code and BoltzTraP2 26.3.1", "known_error": "In our tests on 28 metals, its plasma frequencies missed the measured ones by 13% in the median and were mostly too high, most of all in the magnets Fe and FeSn, at 1.7 and 2.6 times the measured."}, "notes": ["BoltzTraP2 interpolated the bands from 779 irreducible k-points. The sums over the Fermi surface are at 300 K, without spin–orbit coupling. The plasma frequency is Drude's, unscreened. All electrons are taken to have one mean free path λ, which isn't calculated. Correlations that make electrons heavier are left out.", "In reality an actinide's 5f bands are much changed by spin–orbit coupling and by correlation, which are left out, so these figures are only a rough guide wherever those bands reach the Fermi level."], "values": {"plasma_frequency_eV": 1.48, "rms_fermi_velocity_1e5_m_per_s": 1.98, "resistivity_times_mean_free_path_1e-16_ohm_m2": 47.3, "lowest_plasma_frequency_eV": 1.03, "highest_plasma_frequency_eV": 2.05, "resistivity_times_mean_free_path_along_best_axis_1e-16_ohm_m2": 28.0, "resistivity_times_mean_free_path_along_worst_axis_1e-16_ohm_m2": 79.6}, "structure": {"cell": {"a": 7.184, "b": 7.875, "c": 10.68}, "sites": [["Cs", "4e", 0, 0.25, 0.6193], ["Pt", "4c", 0.25, 0.25, 0.25], ["U", "4a", 0, 0, 0], ["O", "4e", 0, 0.25, 0.3154], ["O", "4e", 0, 0.25, 0.9252], ["O", "16j", 0.1992, 0.071, 0.1254]], "relaxed_in": "r²SCAN", "starting_structure": "a calculated one from the Alexandria database"}, "ground_state": {"method": "r²SCAN", "program": "dft", "energy_above_hull_meV_per_atom": 46, "magnetic_order": "none"}, "notes_on_the_results": {"notes": ["The plasma frequency is 2.05 eV along a, 1.15 along c and 1.03 along b, with a root mean square of 1.48. On their own k-mesh, these sums have 0.36 states per eV and atom at the Fermi level.", "The resistivity times λ is 28.0 × 10⁻¹⁶ Ω m² along a, 65.8 along c and 79.6 along b, with a harmonic mean of 47.3.", "The remaining notes are on the crystal's structure and ground state.", "Spin–orbit coupling takes the ground state's density of states at the Fermi level from 0.37 to 0.29 per eV per atom."]}, "run_times": {"this_property": ["r²SCAN single point with band energies, 7 runs (18 atoms, 144 k-points): from 14 s (bands at 54 k-points) to 85 s (bands at 320 k-points) on 16 vCPUs (Intel Xeon), summing to 5.3 min.", "BoltzTraP2, band interpolation and Boltzmann transport, 4 runs (18 atoms, 6 bands): from 3 s (54 irreducible k-points) to 5 s (779 irreducible k-points) on 4 vCPUs (AMD EPYC), summing to 14 s.", "Together these used 85 vCPU-minutes."]}}